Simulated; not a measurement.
{"series": "Core levels after a step on several surfaces: VO(OiPr)₃ binds at X–H and loses OiPr as iPrOH", "what_changes": "the surface", "about": "These values are gathered from the members' own records, and the series may have further members that aren't given here. A pair of members is compared in the methods that have both. The methods disagree on it if two put it in opposite orders, each by more than any stated margin, and it's otherwise too close to tell if one is within that margin. Signs are counted likewise. A percentage is null where the mean size is within the margin. Agreement between methods doesn't show that they're right.", "quantities": [{"quantity": "V 2p3/2 binding energy from the clean face's vacuum level, in eV", "methods_and_checks": ["Plane-wave PAW DFT in VASP 6.6.1, as the difference of total energies with and without a core hole, corrected on a surface for the hole's periodic images. Each functional takes the same structure, which r²SCAN+rVV10 in our DFT code relaxed, mostly from a learned potential's proposal. Each element's binding energies are tied to one measured line, so the functionals' agreement on their size shows little, and it's their changes between members that test them. The runs have a frozen core, and on our test molecules r²SCAN's 2p shifts of Al, Si, P and S were on average 6 to 7% larger than all-electron PySCF's, by up to 0.6 eV, and some metals' were off by as large a share or more. A small shift whose initial- and final-state parts nearly cancel can be off by a larger one. A member with unlike atoms of an element gives the sort that its note names. Unless the quantity names an element, that atom can be of another element from one member to the next, as the one that binds comes first. Outside metals each face has its own zero, its vacuum level, so a change of binding energy between faces includes that of their potentials, and spectra wouldn't show it as it stands. Members can differ in their site and coverage, and their own records have the known errors."], "members": [{"member": "Si(100)-(2×1), with one H on each dimer atom", "note": "2p3/2 of V in C6H14O3V, bonded to 3 O, and to Si of the surface; its own record has a doubt; its sort is unchecked against measurements. Its energy was slow to settle, probably as electrons drifted into a level that the hole pulls down, so every functional's value may include some or all of that transfer.", "r²SCAN": 520.23, "HSE06": 520.11, "PBEsol": 519.87}, {"member": "hydroxylated monoclinic HfO₂(-111), with 2.3 terminal OH and 2.3 bridging OH per nm²", "note": "2p3/2 of V in C6H14O3V, bonded to 3 O, and to 2 O of the surface; its own record has a doubt; its sort is unchecked against measurements. Its energy was slow to settle, probably as electrons drifted into a level that the hole pulls down, so every functional's value may include some or all of that transfer.", "HSE06": 522.25, "PBEsol": 521.5}, {"member": "hydroxylated α-Al₂O₃(0001), with 15.3 bridging OH per nm²", "note": "2p3/2 of V in C6H14O3V, bonded to 3 O, and to O of the surface; its own record has a doubt; its sort is unchecked against measurements. Its energy was slow to settle, probably as electrons drifted into a level that the hole pulls down, so every functional's value may include some or all of that transfer. Its values, but for PBEsol's, are from a second start, which stops sooner, with less transfer of electrons, and where a transfer is real the first may be the better.", "HSE06": 521.48, "PBEsol": 520.71}, {"member": "α-cristobalite SiO₂(101) with 4.9 single silanols per nm²", "note": "2p3/2 of V in C6H14O3V, bonded to 3 O, and to O of the surface; its sort is unchecked against measurements", "r²SCAN": 523.01, "HSE06": 523.23, "PBEsol": 522.49}, {"member": "β-Si₃N₄(0001) with 6.0 NH₂ and 6.0 NH per nm²", "note": "2p3/2 of V in C6H14O3V, bonded to 3 O, and to N of the surface; its own record has a doubt; its sort is unchecked against measurements. Its energy was slow to settle, probably as electrons drifted into a level that the hole pulls down, so every functional's value may include some or all of that transfer. Its values, but for PBEsol's, are from a second start, which stops sooner, with less transfer of electrons, and where a transfer is real the first may be the better.", "HSE06": 520.59, "PBEsol": 519.93}]}, {"quantity": "O 1s binding energy from the clean face's vacuum level, in eV", "methods_and_checks": ["Plane-wave PAW DFT in VASP 6.6.1, as the difference of total energies with and without a core hole, corrected on a surface for the hole's periodic images. Each functional takes the same structure, which r²SCAN+rVV10 in our DFT code relaxed, mostly from a learned potential's proposal. Each element's binding energies are tied to one measured line, so the functionals' agreement on their size shows little, and it's their changes between members that test them. The runs have a frozen core, and on our test molecules r²SCAN's 2p shifts of Al, Si, P and S were on average 6 to 7% larger than all-electron PySCF's, by up to 0.6 eV, and some metals' were off by as large a share or more. A small shift whose initial- and final-state parts nearly cancel can be off by a larger one. A member with unlike atoms of an element gives the sort that its note names. Unless the quantity names an element, that atom can be of another element from one member to the next, as the one that binds comes first. Outside metals each face has its own zero, its vacuum level, so a change of binding energy between faces includes that of their potentials, and spectra wouldn't show it as it stands. Members can differ in their site and coverage, and their own records have the known errors."], "members": [{"member": "Si(100)-(2×1), with one H on each dimer atom", "note": "1s of O in C6H14O3V, bonded to C and V; its own record has a doubt; its sort is unchecked against measurements. Its energy was slow to settle, probably as electrons drifted into a level that the hole pulls down, so every functional's value may include some or all of that transfer.", "HSE06": 536.14, "PBEsol": 536.3}, {"member": "hydroxylated monoclinic HfO₂(-111), with 2.3 terminal OH and 2.3 bridging OH per nm²", "note": "1s of O in C6H14O3V, bonded to C and V, and to Hf of the surface; its sort is unchecked against measurements", "r²SCAN": 536.69, "HSE06": 536.71, "PBEsol": 536.77}, {"member": "hydroxylated α-Al₂O₃(0001), with 15.3 bridging OH per nm²", "note": "1s of O in C6H14O3V, bonded to C and V; its sort is unchecked against measurements", "r²SCAN": 536.0, "HSE06": 536.01, "PBEsol": 536.08}, {"member": "α-cristobalite SiO₂(101) with 4.9 single silanols per nm²", "note": "1s of O in C6H14O3V, bonded to V; its sort is unchecked against measurements", "r²SCAN": 536.89, "HSE06": 537.02, "PBEsol": 536.95}, {"member": "β-Si₃N₄(0001) with 6.0 NH₂ and 6.0 NH per nm²", "note": "1s of O in C6H14O3V, bonded to C and V; its sort is unchecked against measurements", "r²SCAN": 535.55, "HSE06": 535.55, "PBEsol": 535.64}]}, {"quantity": "C 1s binding energy from the clean face's vacuum level, in eV", "methods_and_checks": ["Plane-wave PAW DFT in VASP 6.6.1, as the difference of total energies with and without a core hole, corrected on a surface for the hole's periodic images. Each functional takes the same structure, which r²SCAN+rVV10 in our DFT code relaxed, mostly from a learned potential's proposal. Each element's binding energies are tied to one measured line, so the functionals' agreement on their size shows little, and it's their changes between members that test them. The runs have a frozen core, and on our test molecules r²SCAN's 2p shifts of Al, Si, P and S were on average 6 to 7% larger than all-electron PySCF's, by up to 0.6 eV, and some metals' were off by as large a share or more. A small shift whose initial- and final-state parts nearly cancel can be off by a larger one. A member with unlike atoms of an element gives the sort that its note names. Unless the quantity names an element, that atom can be of another element from one member to the next, as the one that binds comes first. Outside metals each face has its own zero, its vacuum level, so a change of binding energy between faces includes that of their potentials, and spectra wouldn't show it as it stands. Members can differ in their site and coverage, and their own records have the known errors."], "members": [{"member": "Si(100)-(2×1), with one H on each dimer atom", "note": "1s of C in C6H14O3V, bonded to H, O and 2 C; its sort is unchecked against measurements", "r²SCAN": 291.24, "HSE06": 291.26, "PBEsol": 291.26}, {"member": "hydroxylated monoclinic HfO₂(-111), with 2.3 terminal OH and 2.3 bridging OH per nm²", "note": "1s of C in C6H14O3V, bonded to H, O and 2 C; its sort is unchecked against measurements", "r²SCAN": 291.21, "HSE06": 291.3, "PBEsol": 291.19}, {"member": "hydroxylated α-Al₂O₃(0001), with 15.3 bridging OH per nm²", "note": "1s of C in C6H14O3V, bonded to H, O and 2 C; its sort is unchecked against measurements", "r²SCAN": 291.21, "HSE06": 291.28, "PBEsol": 291.21}, {"member": "α-cristobalite SiO₂(101) with 4.9 single silanols per nm²", "note": "1s of C in C6H14O3V, bonded to H, O and 2 C; its sort is unchecked against measurements", "r²SCAN": 292.18, "HSE06": 292.26, "PBEsol": 292.17}, {"member": "β-Si₃N₄(0001) with 6.0 NH₂ and 6.0 NH per nm²", "note": "1s of C in C6H14O3V, bonded to H, O and 2 C; its sort is unchecked against measurements", "r²SCAN": 290.72, "HSE06": 290.79, "PBEsol": 290.72}], "agreement": {"margin": 0.1, "all methods": {"on_each_member's_sign": {"agree": 5, "disagree": 0}, "on_each_pair's_order": {"agree": 7, "disagree": 0, "too_close_to_tell": 3}}, "HSE06 against r²SCAN": {"on_each_member's_sign": {"agree": 5, "disagree": 0}, "on_each_pair's_order": {"agree": 7, "disagree": 0, "too_close_to_tell": 3}, "mean_difference": 0.066, "mean_absolute_difference_as_percent_of_the_mean_size": 0.0, "mean_absolute_difference_in_changes_between_members_as_percent_of_their_mean_size": 5.1}, "PBEsol against r²SCAN": {"on_each_member's_sign": {"agree": 5, "disagree": 0}, "on_each_pair's_order": {"agree": 7, "disagree": 0, "too_close_to_tell": 3}, "mean_difference": -0.002, "mean_absolute_difference_as_percent_of_the_mean_size": 0.0, "mean_absolute_difference_in_changes_between_members_as_percent_of_their_mean_size": 3.1}}}, {"quantity": "shift from the substrate's own line, of a surface atom that the species has changed, in eV", "methods_and_checks": ["Plane-wave PAW DFT in VASP 6.6.1, as the difference of total energies with and without a core hole, corrected on a surface for the hole's periodic images. Each functional takes the same structure, which r²SCAN+rVV10 in our DFT code relaxed, mostly from a learned potential's proposal. Each element's binding energies are tied to one measured line, so the functionals' agreement on their size shows little, and it's their changes between members that test them. The runs have a frozen core, and on our test molecules r²SCAN's 2p shifts of Al, Si, P and S were on average 6 to 7% larger than all-electron PySCF's, by up to 0.6 eV, and some metals' were off by as large a share or more. A small shift whose initial- and final-state parts nearly cancel can be off by a larger one. A member with unlike atoms of an element gives the sort that its note names. Unless the quantity names an element, that atom can be of another element from one member to the next, as the one that binds comes first. Outside metals each face has its own zero, its vacuum level, so a change of binding energy between faces includes that of their potentials, and spectra wouldn't show it as it stands. Members can differ in their site and coverage, and their own records have the known errors."], "members": [{"member": "Si(100)-(2×1), with one H on each dimer atom", "note": "2p3/2 of surface Si bonded to 3 Si, and to V of the species; its sort is unchecked against measurements", "r²SCAN": -0.16, "HSE06": -0.09, "PBEsol": -0.15}, {"member": "hydroxylated monoclinic HfO₂(-111), with 2.3 terminal OH and 2.3 bridging OH per nm²", "note": "4f7/2 of surface Hf bonded to 6 O, and to O of the species; its sort is unchecked against measurements", "r²SCAN": 0.14, "HSE06": 0.16, "PBEsol": 0.13}, {"member": "hydroxylated α-Al₂O₃(0001), with 15.3 bridging OH per nm²", "note": "1s of surface O bonded to 2 Al, and to V of the species; its sort is unchecked against measurements", "r²SCAN": 0.57, "HSE06": 0.64, "PBEsol": 0.57}, {"member": "α-cristobalite SiO₂(101) with 4.9 single silanols per nm²", "note": "1s of surface O bonded to Si, and to V of the species; its sort is unchecked against measurements", "r²SCAN": -0.8, "HSE06": -0.76, "PBEsol": -0.77}, {"member": "β-Si₃N₄(0001) with 6.0 NH₂ and 6.0 NH per nm²", "note": "1s of surface N bonded to H and Si, and to V of the species; its sort is unchecked against measurements", "r²SCAN": 0.59, "HSE06": 0.67, "PBEsol": 0.54}], "agreement": {"margin": 0.1, "all methods": {"on_each_member's_sign": {"agree": 4, "disagree": 0, "too_close_to_tell": 1}, "on_each_pair's_order": {"agree": 9, "disagree": 0, "too_close_to_tell": 1}}, "HSE06 against r²SCAN": {"on_each_member's_sign": {"agree": 4, "disagree": 0, "too_close_to_tell": 1}, "on_each_pair's_order": {"agree": 9, "disagree": 0, "too_close_to_tell": 1}, "mean_difference": 0.056, "mean_absolute_difference_as_percent_of_the_mean_size": 12.4, "mean_absolute_difference_in_changes_between_members_as_percent_of_their_mean_size": 4.3}, "PBEsol against r²SCAN": {"on_each_member's_sign": {"agree": 5, "disagree": 0}, "on_each_pair's_order": {"agree": 9, "disagree": 0, "too_close_to_tell": 1}, "mean_difference": -0.004, "mean_absolute_difference_as_percent_of_the_mean_size": 4.4, "mean_absolute_difference_in_changes_between_members_as_percent_of_their_mean_size": 5.1}}}]}